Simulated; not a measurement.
{"title": "On NiF₂(110), one Ni atom takes 2 Cl in exchange for the surface's halide", "sort": "ligand exchange", "process": "A model of a step in thermal atomic layer etching. Materials and reagents are varied systematically, so this pair needn't be a known or workable etch.", "surface": "NiF₂(110). The reacting atom is one of the top Ni atoms, chosen for its low coordination. It starts with 5 F as neighbours, of which no F is terminal.", "notation": "Each energy is that of its equation's right side less the left, so it's negative where energy is released. What isn't in square brackets is a gas.", "series": [{"series": "On fluorides and fluorinated surfaces, a metal atom takes 2 Cl in exchange for the surface's halide", "what_changes": "the surface", "here": "NiF₂(110)"}, {"series": "On the (110) face of a rutile difluoride, a metal atom takes 2 Cl in exchange for the surface's halide", "what_changes": "the compound", "here": "NiF₂"}, {"series": "On NiF₂(110), one Ni atom takes 2 of an anionic ligand in exchange for the surface's halide", "what_changes": "the ligand", "here": "Cl"}, {"series": "On NiF₂(110), one Ni atom takes one Cl after another", "what_changes": "their number", "here": 2}, {"series": "On fluorides and fluorinated surfaces, a metal atom takes as many Cl as its valence", "what_changes": "the surface", "here": "NiF₂(110)"}], "method": {"slab": "The slab was cut from the crystal, at r²SCAN+rVV10's lattice, as a stoichiometric and nonpolar one whose ending the learned potential PET-MAD chose. Both its sides were relaxed in r²SCAN+rVV10 before its lowest atoms were held. Its ions start in high spin, in an antiferromagnetic order. The searches for lower electronic states keep that order, and no Hubbard U is used. For this record DFT relaxed all but the 30 held atoms of the slab's 108 (Ni₃₆F₇₂), in a periodic cell of 11.26 by 11.26 Å at 109° (1.20 nm²) that is 30 Å high.", "dft": "Plane-wave PAW DFT in our DFT code, with a cutoff of 570 eV (around which the plane waves fade out), the Γ point alone, Gaussian smearing of 0.02 eV and a dipole correction. Each gas is one molecule in a box, at the same cutoff. Structures were converged on r²SCAN+rVV10's own forces, to 0.03 eV/Å unless a doubt says otherwise, by our optimiser, in which a learned potential only chooses the next point. Each energy is then a single point with a search for lower electronic states, magnetic ones included. The values in HSE06-D3(BJ), rev-vdW-DF2, RPBE and ωB97M-V are such single points on r²SCAN+rVV10's structures, and not those methods' own minima or saddles. RPBE has no dispersion term, so can put a state that dispersion binds, as it does a large adsorbed molecule, far too high.", "search": "Each changed surface was searched with the potential PET-MAD-S 1.6, learned from r²SCAN without spin, with D3(BJ) added, in 144 to 528 relaxations from random starts, short hot dynamics, ligands placed anew and hops of anions. That potential was shown Mg in place of Ni, and Zn for the reacting atom. The lowest forms were then annealed and ranked again by a second learned potential, for further starts. Only forms in which every ligand is whole and bonded to the reacting atom, and no other metal atom has moved by over 1.6 Å, were counted. Those counts include a deeper search, from new starts and with more moves of anions, for the surface with 2 Cl on its Ni atom and 2 F fewer and the surface without its Ni atom and 2 F. The vacancy was also searched without the limit on moves. More starts were then made from these states' forms and their relatives' (with other ligands, or more or fewer, on this slab or a like one), and most were first relaxed and ranked with a second learned potential. Such a start led DFT to the given form of [the surface without its Ni atom and 2 F]. This record's counts and times leave out that ranking, and the starts that weren't kept. Molecules' shapes and spins were searched with the learned potential OrbMol-v2. DFT relaxed the lowest one or few of each, and its own lowest is given. A lower form may exist.", "crystal": "The bulk crystal is NiF₂ in the space group P4_2/mnm, relaxed in r²SCAN+rVV10, with a 5×5×7 mesh of k-points. It starts as an antiferromagnet, and its largest moment in μB ends at 1.8 in HSE06-D3(BJ), 1.6 in RPBE, 1.6 in rev-vdW-DF2, 1.7 in r²SCAN+rVV10 and 1.8 in ωB97M-V."}, "known_errors": ["This sort missed our check against the temperatures at which chlorosilanes and TiCl₄ begin to etch fluoride powders, which tests only an order. Over 17 cases, the energy of an atom's whole removal from one flat face in r²SCAN+rVV10 put 28 of 38 like pairs (74%) in the measured order, where the mark was 75% and chance gives 50%. Those cases rest on seven slabs, and no other ligand or sort of surface was tested.", "A search with twice the effort and another seed led DFT to a form of one of the changed surfaces over 0.1 eV lower in 11 of 46 repeated cases (by up to 1.33 eV). Those repeats were made without any deeper search. On halides, slabs with 1.5 to 2.1 times the atoms changed 12 cases' energies by 0.076 eV on average (2.1% of their mean size), and by at most 0.22. VASP, on the same structures and where it found the same total moments, changed 26 cases' energies by 0.035 eV on average (1.3% of their mean size), and by at most 0.18. A finer k-mesh changed 24 cases' energies by 0.007 eV on average (0.2% of their mean size), and by at most 0.08.", "With two or more ligands on the atom, one search alone can miss a far lower form. ", "Molecules and crystals passed our check of the changes between like cases, against measured or tabulated enthalpies, which include the vibrations that these energies lack. r²SCAN+rVV10's mean errors, with their shares of the enthalpies' mean size, were 0.17 eV (5%) for 19 sublimations of halides, 0.10 eV (9%) for 13 gaseous dimers and adducts, 0.31 eV (33%) for 9 gas reactions that each exchange two to four F for Cl (half of it from InF₃ alone) and 0.33 eV (35%) for 4 reactions that form gaseous acetylacetonates. In the first two groups its values mostly lie above the enthalpies. On r²SCAN+rVV10's structures the four shares were 4, 8, 50 and 52% in HSE06-D3(BJ); 11, 10, 39 and 46% in rev-vdW-DF2; 43, 42, 41 and 53% in RPBE; 4, 5, 35 and 24% in ωB97M-V.", "Energies are electronic ones, extrapolated to no smearing, with no zero-point, thermal or entropy terms and no spin–orbit coupling. They hold for this slab and coverage, and the slab's size wasn't varied for this case.", "These are differences between minima. No barrier was calculated, nor any decomposition of the ligands, and each gas is the one written molecule, though some would condense or form larger ones."], "values": [{"quantity": "energy to take up the last ligand from its acid", "definition": "[the surface with 1 Cl on its Ni atom and 1 F fewer] + HCl → [the surface with 2 Cl on its Ni atom and 2 F fewer] + HF", "eV": {"r²SCAN+rVV10": -0.06, "HSE06-D3(BJ)": -0.07, "rev-vdW-DF2": -0.2, "RPBE": 0.15, "ωB97M-V": 0.01}, "agreement": "The 4 methods with dispersion lie on both sides of zero, and span 0.21 eV. RPBE, without dispersion, has the opposite sign to r²SCAN+rVV10."}, {"quantity": "energy for the atom to leave with its ligands", "definition": "[the surface with 2 Cl on its Ni atom and 2 F fewer] → [the surface without its Ni atom and 2 F] + NiCl₂", "eV": {"r²SCAN+rVV10": 4.41, "HSE06-D3(BJ)": 3.92, "rev-vdW-DF2": 3.2, "RPBE": 1.22, "ωB97M-V": 4.33}, "agreement": "The 4 methods with dispersion agree on the sign, and span 1.21 eV, or 27% of r²SCAN+rVV10's value. RPBE, without dispersion, has the same sign as r²SCAN+rVV10."}, {"quantity": "energy for the atom to leave as its plain halide", "definition": "[the starting surface] → [the surface without its Ni atom and 2 F] + NiF₂", "eV": {"r²SCAN+rVV10": 5.49, "HSE06-D3(BJ)": 5.05, "rev-vdW-DF2": 3.97, "RPBE": 2.62, "ωB97M-V": 5.47}, "agreement": "The 4 methods with dispersion agree on the sign, and span 1.52 eV, or 28% of r²SCAN+rVV10's value. RPBE, without dispersion, has the same sign as r²SCAN+rVV10."}, {"quantity": "energy of the whole removal from this site", "definition": "[the starting surface] + 2 HCl → [the surface without its Ni atom and 2 F] + NiCl₂ + 2 HF", "eV": {"r²SCAN+rVV10": 4.35, "HSE06-D3(BJ)": 3.86, "rev-vdW-DF2": 2.84, "RPBE": 1.53, "ωB97M-V": 4.4}, "agreement": "The 4 methods with dispersion agree on the sign, and span 1.56 eV, or 36% of r²SCAN+rVV10's value. RPBE, without dispersion, has the same sign as r²SCAN+rVV10."}, {"quantity": "energy of the vacancy's healing", "definition": "[the surface without its Ni atom and 2 F] → [the surface without its Ni atom and 2 F, with its other metal atoms free to change sites]", "eV": {"HSE06-D3(BJ)": -0.96, "rev-vdW-DF2": -0.67, "RPBE": -0.61, "ωB97M-V": -1.03}}, {"quantity": "energy of the whole removal from the bulk crystal", "definition": "[one Ni atom's share of the bulk crystal] + 2 HCl → NiCl₂ + 2 HF", "eV": {"r²SCAN+rVV10": 2.39, "HSE06-D3(BJ)": 2.04, "rev-vdW-DF2": 1.32, "RPBE": 0.44, "ωB97M-V": 2.41}, "agreement": "The 4 methods with dispersion agree on the sign, and span 1.09 eV, or 46% of r²SCAN+rVV10's value. RPBE, without dispersion, has the same sign as r²SCAN+rVV10."}, {"quantity": "energy to take up the last ligand from another reagent", "definition": "[the surface with 1 Cl on its Ni atom and 1 F fewer] + SiCl₄ → [the surface with 2 Cl on its Ni atom and 2 F fewer] + SiFCl₃", "eV": {"r²SCAN+rVV10": -0.6, "HSE06-D3(BJ)": -0.51, "rev-vdW-DF2": -0.68, "RPBE": -0.32, "ωB97M-V": -0.51}, "agreement": "The 4 methods with dispersion agree on the sign, and span 0.17 eV, or 28% of r²SCAN+rVV10's value. RPBE, without dispersion, has the same sign as r²SCAN+rVV10."}, {"quantity": "energy of the whole removal from this site by that reagent", "definition": "[the starting surface] + 2 SiCl₄ → [the surface without its Ni atom and 2 F] + NiCl₂ + 2 SiFCl₃", "eV": {"r²SCAN+rVV10": 3.27, "HSE06-D3(BJ)": 2.99, "rev-vdW-DF2": 1.88, "RPBE": 0.61, "ωB97M-V": 3.35}, "agreement": "The 4 methods with dispersion agree on the sign, and span 1.47 eV, or 45% of r²SCAN+rVV10's value. RPBE, without dispersion, has the same sign as r²SCAN+rVV10."}], "notes": ["In the search for the surface with 1 Cl on its Ni atom and 1 F fewer, DFT met a form 0.35 eV lower in which a ligand was no longer bonded to the reacting atom. That form was passed over, so the state may be metastable.", "In the search for the surface with 2 Cl on its Ni atom and 2 F fewer, DFT met a form 0.33 eV lower in which a ligand was no longer bonded to the reacting atom. That form was passed over, so the state may be metastable.", "In rev-vdW-DF2 a slab has next to no gap where r²SCAN+rVV10 gives it one, so those values are less sure.", "The energies of leaving and removal are to the vacancy at the atom's own site. Adding the energy of healing gives them once its neighbours have moved.", "HSE06-D3(BJ)'s values are less sure, since the program warned of the surface without its Ni atom and 2 F (dispersion reference change)."], "states": {"about": "All of these are r²SCAN+rVV10's, unless a key names another method. An atom's number is its place in the cell, and a bonded neighbour is any atom within about 1.3 times the sum of the covalent radii. Atoms' moments are Hirshfeld's. A slab's gap and edges are those of the whole thin slab at its k-points, surface states and underside included, so they aren't the material's own. Where a molecule has no bound empty level, its LUMO is a state of its box. The dipole is the whole cell's, and is positive where its positive end is on top. Numbers differ from state to state. Positions are those of the reacting atom, its ligands and their bonded neighbours, or of the atoms around a vacancy, with the vacuum along +z.", "each": [{"state": "the starting surface", "formula": "Ni₃₆F₇₂", "bonded_neighbours_Å": {"Ni36": "F79 1.94, F92 1.97, F89 1.97, F96 1.97, F82 1.97"}, "bonds_that_tie_it_to_the_surface_Å": {"Ni36": [1.94, 1.97, 1.97, 1.97, 1.97]}, "bader_charges_e": {"Ni36": 1.47}, "moments_muB": {"cell": 0.0, "Ni36": 1.75, "sizes on the other Ni": "1.72 to 1.75"}, "gap_eV": {"r²SCAN+rVV10": 1.68, "HSE06-D3(BJ)": 4.32}, "band_edges_from_the_vacuum_eV": {"r²SCAN+rVV10": {"highest_filled": -7.09, "lowest_empty": -5.41}, "HSE06-D3(BJ)": {"highest_filled": -8.61, "lowest_empty": -4.3}}, "dipole_e_Å": 0.01, "positions_Å": "Ni36 -0.57 4.46 13.76; F79 -0.59 4.43 11.82; F82 -2.53 4.34 13.92; F89 1.39 4.58 13.86; F92 -1.09 6.36 13.86; F96 -0.04 2.57 13.92"}, {"state": "the surface with 1 Cl on its Ni atom and 1 F fewer", "formula": "Ni₃₆ClF₇₁", "other_starts_relaxed_by_dft_lie_higher_by_eV": [0.71], "bonded_neighbours_Å": {"Ni36": "F92 1.95, F79 1.95, F89 1.99, F82 2.00, Cl108 2.26"}, "bonds_that_tie_it_to_the_surface_Å": {"Ni36": [1.95, 1.95, 1.99, 2.0]}, "ligands'_bonds_to_metal_atoms_Å": ["Cl: Cl108–Ni19 2.36, Cl108–Ni35 2.26, Cl108–Ni36 2.26"], "rise_from_its_starting_place_Å": 0.01, "bader_charges_e": {"Ni36": 1.4, "Cl108": -0.54}, "moments_muB": {"cell": 0.0, "Ni36": 1.73, "sizes on the other Ni": "1.71 to 1.75"}, "gap_eV": {"r²SCAN+rVV10": 1.5, "HSE06-D3(BJ)": 4.2}, "dipole_e_Å": 0.03}, {"state": "the surface with 2 Cl on its Ni atom and 2 F fewer", "formula": "Ni₃₆Cl₂F₇₀", "other_starts_relaxed_by_dft_lie_higher_by_eV": [0.0, 0.0], "bonded_neighbours_Å": {"Ni36": "F91 1.98, F88 1.98, F79 1.98, Cl108 2.31, Cl107 2.31"}, "bonds_that_tie_it_to_the_surface_Å": {"Ni36": [1.98, 1.98, 1.98]}, "ligands'_bonds_to_metal_atoms_Å": ["Cl: Cl107–Ni19 2.38, Cl107–Ni35 2.24, Cl107–Ni36 2.31", "Cl: Cl108–Ni21 2.38, Cl108–Ni30 2.24, Cl108–Ni36 2.31"], "rise_from_its_starting_place_Å": 0.06, "bader_charges_e": {"Ni36": 1.34, "Cl107": -0.54, "Cl108": -0.54, "sum over the ligands": -1.08}, "moments_muB": {"cell": 0.0, "Ni36": 1.7, "sizes on the other Ni": "1.71 to 1.75"}, "gap_eV": {"r²SCAN+rVV10": 1.45, "HSE06-D3(BJ)": 4.17}, "band_edges_from_the_vacuum_eV": {"r²SCAN+rVV10": {"highest_filled": -7.02, "lowest_empty": -5.57}, "HSE06-D3(BJ)": {"highest_filled": -8.55, "lowest_empty": -4.38}}, "dipole_e_Å": 0.06, "positions_Å": "Ni19 -1.22 0.92 13.90; Ni21 -3.70 2.69 13.90; Ni30 -2.98 6.45 13.74; Ni35 2.10 2.82 13.74; Ni36 -0.38 4.73 13.83; F79 -0.63 4.37 11.90; F88 1.56 4.73 13.45; F91 -1.01 6.56 13.45; Cl107 0.12 2.68 14.77; Cl108 -2.47 4.53 14.77"}, {"state": "HCl", "formula": "HCl", "bonded_neighbours_Å": {"H1": "Cl2 1.28"}, "bader_charges_e": {"H1": 0.29, "Cl2": -0.29}}, {"state": "HF", "formula": "HF", "bonded_neighbours_Å": {"H1": "F2 0.92"}, "bader_charges_e": {"H1": 0.72, "F2": -0.72}}, {"state": "the surface without its Ni atom and 2 F", "formula": "Ni₃₅F₇₀", "other_starts_relaxed_by_dft_lie_higher_by_eV": [0.14, 0.14, 0.57], "bonded_neighbours_Å": {"F78": "Ni16 1.91, Ni18 1.91", "F91": "Ni27 1.89, Ni30 1.90", "F88": "Ni25 1.89, Ni35 1.90", "F81": "Ni21 1.89, Ni30 1.90", "F95": "Ni19 1.89, Ni35 1.90", "Ni27": "F91 1.89, F98 1.91, F92 1.96, F89 2.01, F90 2.06", "Ni25": "F88 1.89, F97 1.91, F86 1.96, F89 2.01, F87 2.06", "Ni21": "F81 1.89, F96 1.91, F83 1.96, F80 2.01, F82 2.06"}, "moments_muB": {"cell": -2.0, "sizes on the other Ni": "1.72 to 1.76"}, "gap_eV": {"r²SCAN+rVV10": 1.38, "HSE06-D3(BJ)": 4.0}, "dipole_e_Å": 0.45, "positions_Å": "Ni21 -3.81 2.78 13.78; Ni25 2.66 6.13 13.78; Ni27 -0.04 8.06 13.78; F78 -0.59 4.43 11.79; F81 -2.70 4.29 13.97; F88 1.55 4.61 13.94; F91 -1.11 6.51 13.94; F95 -0.04 2.39 13.97"}, {"state": "NiCl₂", "formula": "NiCl₂", "bonded_neighbours_Å": {"Ni1": "Cl3 2.04, Cl2 2.04"}, "bader_charges_e": {"Ni1": 0.99, "Cl2": -0.49, "Cl3": -0.49}, "moments_muB": {"molecule": 2.0, "Ni1": 1.55, "Cl2": 0.22, "Cl3": 0.22}, "homo_lumo_gap_eV": {"r²SCAN+rVV10": 2.19, "HSE06-D3(BJ)": 4.02}, "positions_Å": "Ni1 8.01 8.00 8.50; Cl2 8.16 7.54 6.52; Cl3 7.86 8.46 10.48"}, {"state": "NiF₂", "formula": "NiF₂", "bonded_neighbours_Å": {"Ni1": "F3 1.70, F2 1.70"}, "bader_charges_e": {"Ni1": 1.26, "F3": -0.63}, "moments_muB": {"molecule": 2.0, "Ni1": 1.64, "F2": 0.18, "F3": 0.18}}, {"state": "the surface without its Ni atom and 2 F, with its other metal atoms free to change sites", "formula": "Ni₃₅F₇₀", "other_starts_relaxed_by_dft_lie_higher_by_eV": [0.0], "bonded_neighbours_Å": {"Ni27": "F91 1.92, F78 1.94, F81 1.98, F99 1.99, F97 2.00", "F78": "Ni27 1.94, Ni16 2.00, Ni18 2.00", "F91": "Ni27 1.92, Ni30 1.92", "F81": "Ni30 1.97, Ni27 1.98, Ni21 2.00", "Ni35": "F74 1.94, F85 1.96, F99 1.96, F93 1.99, F97 1.99", "Ni19": "F95 1.92, F98 1.96, F80 2.02, F94 2.04, F64 2.05, F99 2.05", "Ni25": "F89 1.89, F88 1.92, F86 1.97, F87 2.02, F97 2.03", "F88": "Ni25 1.92, Ni23 1.96"}, "moments_muB": {"cell": -2.0, "sizes on the other Ni": "1.72 to 1.77"}, "gap_eV": {"r²SCAN+rVV10": 1.51, "HSE06-D3(BJ)": 4.19}, "dipole_e_Å": 0.5}, {"state": "SiCl₄", "formula": "SiCl₄", "bonded_neighbours_Å": {"Si1": "Cl3 2.02, Cl2 2.02, Cl5 2.02, Cl4 2.02"}, "bader_charges_e": {"Si1": 3.03, "Cl5": -0.76}}, {"state": "SiFCl₃", "formula": "SiCl₃F", "bonded_neighbours_Å": {"Si1": "F2 1.57, Cl3 2.01, Cl4 2.01, Cl5 2.01"}, "bader_charges_e": {"Si1": 3.14, "F2": -0.86, "Cl5": -0.76}}]}, "run_times": ["r²SCAN+rVV10 relaxation in our DFT code, with the learned potential PET-MAD choosing the steps, 14 runs (105 to 108 atoms): 235 to 772 s each on 16 vCPUs (AMD EPYC, AMD EPYC 9755, Intel Xeon).", "r²SCAN+rVV10 single point in our DFT code, with a search for lower electronic states, 14 runs (105 to 108 atoms): 94 to 689 s each on 16 vCPUs (AMD EPYC, AMD EPYC 9755, Intel Xeon, Intel Xeon 6975P-C).", "search for low forms with the learned potential PET-MAD and D3(BJ), 8 runs (105 to 108 atoms): 658 to 3,221 s each on 16 vCPUs (AMD EPYC, Intel Xeon).", "rev-vdW-DF2 single point in our DFT code, with a search for lower electronic states, 5 runs (105 to 108 atoms): 124 to 204 s each on 16 vCPUs (AMD EPYC, AMD EPYC 9755, Intel Xeon).", "RPBE single point in our DFT code, with a search for lower electronic states, 5 runs (105 to 108 atoms): 59 to 189 s each on 16 vCPUs (AMD EPYC, AMD EPYC 9755, AMD EPYC 9R45, Intel Xeon).", "HSE06-D3(BJ) single point in our DFT code, with a search for lower electronic states, 3 runs (105 to 108 atoms): 355 to 1,352 s each on 16 vCPUs (AMD EPYC, Intel Xeon).", "ωB97M-V single point in our DFT code, with a search for lower electronic states, 3 runs (105 to 108 atoms): 1,122 to 6,798 s each on 16 vCPUs (AMD EPYC, Intel Xeon).", "anneals by molecular dynamics, and relaxations with a learned potential, and not DFT, 4 runs (105 to 108 atoms): 104 to 120 s each on one shared H100.", "HSE06-D3(BJ) single point in our DFT code, with a search for lower electronic states, 2 runs (105 to 108 atoms): 24 to 27 s each on one H100.", "ωB97M-V single point in our DFT code, with a search for lower electronic states, 2 runs (105 to 108 atoms): 40 to 47 s each on one H100.", "search for a molecule's low forms with the learned potential OrbMol-v2, 6 runs (2 to 5 atoms): 9 to 18 s each on 8 vCPUs (AMD EPYC).", "r²SCAN+rVV10 relaxation of a molecule in our DFT code, with the learned potential OrbMol-v2 choosing the steps, 6 runs (2 to 5 atoms): 12 to 111 s each on 16 vCPUs (AMD EPYC).", "r²SCAN+rVV10 single point of a molecule in our DFT code, with a search for lower electronic states, 6 runs (2 to 5 atoms): 31 to 92 s each on 8 vCPUs (AMD EPYC).", "rev-vdW-DF2 single point of a molecule in our DFT code, with a search for lower electronic states, 6 runs (2 to 5 atoms): 18 to 54 s each on 8 vCPUs (AMD EPYC).", "RPBE single point of a molecule in our DFT code, with a search for lower electronic states, 6 runs (2 to 5 atoms): 9 to 25 s each on 8 vCPUs (AMD EPYC).", "HSE06-D3(BJ) single point of a molecule in our DFT code, with a search for lower electronic states, 4 runs (2 to 5 atoms): 17 to 28 s each on 8 vCPUs (AMD EPYC).", "ωB97M-V single point of a molecule in our DFT code, with a search for lower electronic states, 4 runs (2 to 5 atoms): 60 to 99 s each on 8 vCPUs (AMD EPYC).", "HSE06-D3(BJ) single point of a molecule in our DFT code, with a search for lower electronic states, 2 runs (3 atoms): 13 to 16 s each on one H200.", "ωB97M-V single point of a molecule in our DFT code, with a search for lower electronic states, 2 runs (3 atoms): 18 to 22 s each on one H200.", "r²SCAN+rVV10 single point of the bulk crystal in our DFT code, with a search for lower electronic states (6 atoms): 13 s on 16 vCPUs (Intel Xeon).", "rev-vdW-DF2 single point of the bulk crystal in our DFT code, with a search for lower electronic states (6 atoms): 5 s on 16 vCPUs (AMD EPYC).", "RPBE single point of the bulk crystal in our DFT code, with a search for lower electronic states (6 atoms): 11 s on 16 vCPUs (AMD EPYC).", "HSE06-D3(BJ) single point of the bulk crystal in our DFT code, with a search for lower electronic states (6 atoms): 12 s on one H100.", "ωB97M-V single point of the bulk crystal in our DFT code, with a search for lower electronic states (6 atoms): 13 s on one H100."]}